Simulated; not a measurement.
{"formula": "WMoS4", "space_group": "Amm2", "property": "surface energy and band edges", "of": {"face": "(0 1 0)", "termination": "2 S, with WMo at 1.56 Å beneath it as cut"}, "method": {"name": "r²SCAN+rVV10 on a slab, with HSE06 for the band edges that are marked so", "program": "dft", "known_error": "In our tests on ten faces, ionisation energies were on average 0.4 eV off in HSE06 and 0.8 in r²SCAN, and up to 1.1 and 1.7 too low (MgO), and seven faces' affinities 0.3 and 0.4 eV off on average, and up to 0.9 and 1.2; the surface energy is untested."}, "notes": ["Layers, chains or molecules can stay where the learned potential left them, with forces under the limit, so the outer atoms' moves are unsure.", "The cut breaks no bond between nearest neighbours.", "The slab is bare and stoichiometric. A learned potential (PET-OMat) chose its cut and starting positions, from which r²SCAN+rVV10 relaxed it, with its middle held. A reconstruction may have been missed.", "The values leave out spin–orbit coupling.", "The remaining notes are on the crystal's structure and ground state.", "The gap in r²SCAN+rVV10 is typically 20 to 30% too narrow, by our tests."], "caution": "The crystal's structure or ground state is in some doubt; see the notes after the results.", "structure": {"cell": {"a": 3.179, "b": 12.642, "c": 5.488}, "sites": [["W", "2a", 0, 0, 0], ["Mo", "2b", 0.5, 0, 0.4978], ["S", "4d", 0, 0.1233, 0.3319], ["S", "4e", 0.5, 0.1231, 0.8329]], "relaxed_in": "r²SCAN+rVV10", "starting_structure": "a calculated one from the Open Quantum Materials Database", "slab": {"atoms": 18, "thickness_A": 19.0, "surface_cell": {"a": 3.18, "b": 5.49, "gamma": 90.0}}}, "values": {"surface_energy_J_per_m2": 0.18, "cleavage_energy_meV_per_A2": 22.4, "ionisation_energy_eV": 5.42, "electron_affinity_eV": 4.32, "ionisation_energy_hse06_eV": 5.64, "electron_affinity_hse06_eV": 4.11, "gap_at_face_eV": 1.11, "tensile_surface_stress_averaged_over_directions_N_per_m": 0.0, "outer_atoms_move_out_from_slab_middle_A": {"S": 0.0}}, "ground_state": {"method": "r²SCAN+rVV10", "program": "dft", "energy_above_hull_meV_per_atom": 3, "magnetic_order": "none"}, "notes_on_the_results": {"notes": ["The remaining notes are on the crystal's structure and ground state.", "The crystal's relaxation moved far from the starting structure."]}, "run_times": {"this_property": ["The learned potential PET-OMat, first guess at the structure, which DFT may not use (6 atoms): 8 s on 4 vCPUs (AMD EPYC).", "The learned potential PET-OMat, screening and relaxations of candidate slabs (at most 128 atoms, 12 faces): 2.4 min on 16 vCPUs (Intel Xeon).", "r²SCAN+rVV10 relaxation in a fixed cell (12 atoms, 18 k-points, cell with vacuum, 2 steps): 15 s on 4 vCPUs (AMD EPYC).", "r²SCAN+rVV10 relaxation in a fixed cell (18 atoms, 18 k-points, cell with vacuum, 2 steps): 8 s on 16 vCPUs (AMD EPYC).", "r²SCAN+rVV10 single point, 4 runs: from 7 s (6 atoms, 112 k-points) to 24 s (18 atoms, 28 k-points, cell with vacuum) on 4 vCPUs (AMD EPYC), summing to 53 s.", "r²SCAN+rVV10 single point with band energies (18 atoms, 28 k-points, bands at 37 k-points, cell with vacuum): 19 s on 16 vCPUs (AMD EPYC).", "r²SCAN+rVV10 single point with band energies, 2 runs (6 atoms, bands at 1 k-point): 6 s (60 k-points) and 8 s (150 k-points) on 4 vCPUs (AMD EPYC).", "HSE06 single point with band energies (6 atoms, 150 k-points, bands at 4 k-points): 20 s on 16 vCPUs (AMD EPYC).", "HSE06 single point (12 atoms, 12 k-points, cell with vacuum): 30 s on 16 vCPUs (AMD EPYC).", "Together these used 65 vCPU-minutes."]}}